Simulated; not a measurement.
{"material": "amorphous SiO₂/largely crystalline HfO₂ with an oxide layer of 50% Dy and 50% Sn", "family": "dipole layers between amorphous silica and largely crystalline hafnia", "design": {"dopant": "Sn", "codopant": "Dy", "share": 50}, "added_cations_1e14_per_cm2": {"Dy": 3.63, "Sn": 3.63}, "method": "Learned potentials made this structure. NEP89 quenched the two films, and PET-MAD relaxed them, and then, with every mass set to 25 u, melted the middle of the stack at 5000 K, held it at 3200 K for 4.5 ps, cooled it to 1400 K in 9 ps and then to 100 K, and relaxed it. r²SCAN in our DFT code at 500 eV (PAW, Γ point, dipole correction) then relaxed it for up to 12 steps, towards 0.12 eV/Å. Atoms tagged 0 stayed where the potentials put them, and those tagged 2 moved as one body. The undoped stacks' and crystalline oxides' values were calculated beforehand in our DFT code, with the same PAW files. A threshold shift is the vacuum step of a blank, which is the same stack with a layer of HfO₂, less this stack's. The learned potential is poor for open 4f shells, so it melted Y in place of Dy, and only the DFT relaxation tells the two apart. There Dy is trivalent, with its 4f electrons held in the core, so their levels are left out of the gap.", "check_against_measurements": "This method missed its check: for six elements, differences between mean shifts were 0.32 V off, where 0.25 was allowed and predicting no change gives 0.44. That supports a large change's direction, and not its size. The other quantities are unchecked. Measured with Dy alone, in other stacks: about −0.25 V from a 1 nm cap, of which an unknown share reached the interface (Van Elshocht et al., Journal of Vacuum Science and Technology B 27, 209, 2009). No measured shift was compared for Sn.", "limits": "There is no silicon channel, gate metal or fixed charge, and the layer was put at the interface by hand. The potentials have no explicit long-range electrostatics. PET-MAD's energies favour large dipoles more than r²SCAN's do, so it probably exaggerates differences between layers. The slab's free faces can set its gap. The melt's height is fixed by an assumed volume for each oxide, which the added thickness mostly repeats.", "note": "This is one small glass. Its step scatters from glass to glass by 0.6 to 1.2 V, depending on the layer, so only the mean of many is a prediction. A state's shares are as our DFT code divides it among the atoms, and another division would give other shares.", "caution": "Some of these results are doubtful; see the notes after them.", "zero_of_the_shifts": "The blank only adds HfO₂ to HfO₂, which should shift nothing, yet its vacuum step lies 0.26 ± 0.05 V from that of the stack with no layer, for an unknown cause. So the zero of these shifts is unsure by about that much, and those from the blank were mostly more negative than the measured ones. This layer's mean shift is negative from the blank and positive from the stack with no layer, so the calculation doesn't show which way it moves a threshold.", "threshold_shift_of_all_cells_V": {"mean": -0.231, "standard_error": 0.069, "cells": 121, "mean_from_the_stack_with_no_layer": 0.03}, "r2SCAN": {"vacuum_step_hafnia_less_silica_eV": -1.35, "slab_gap_eV": 2.795, "highest_filled_state_shares": {"Si": 0.0, "O": 0.95, "Hf": 0.05, "Dy": 0.01, "Sn": 0.0}, "lowest_empty_state_shares": {"Si": 0.03, "O": 0.54, "Hf": 0.02, "Dy": 0.01, "Sn": 0.39}, "threshold_shift_V": -0.046, "largest_force_left_eV_per_angstrom": 5.472, "dopants": {"Dy": {"effective_coordination_number": 5.24, "oxygen_bond_angstrom": 2.236, "share_of_its_oxygens_on_Si": 0.33, "share_of_its_oxygens_on_Hf": 0.57}, "Sn": {"effective_coordination_number": 4.78, "oxygen_bond_angstrom": 2.002, "share_of_its_oxygens_on_Si": 0.44, "share_of_its_oxygens_on_Hf": 0.39}}, "Si_O_Si_bridges": 43, "oxygens_on_one_Si": 11, "O_O_bonds": 0}, "structure_from_the_learned_potentials": {"cell_angstrom": [10.5, 10.5, 29.0], "elements": "Si O O Si O O O O O O O O O O Si O O O O Si O Si O Si O O O Si O O Si O Si Si O O O O O Si O O Si Si Si Si Si O O O O O O Si Si O O O Si Si Si Si O O O O O O Si Si O O O O Hf O O Hf Hf O O Hf O O O O O Hf Hf O O Hf Hf O O Hf O O O O O Hf O O O Hf Hf Hf O O Hf O O O Hf O O O O O O O O Hf O Hf Hf Hf Hf O O O O O O O O Hf Hf Hf Hf O O O O O O Dy Dy O O O O O O Sn Dy O O Sn O Sn O Sn O Dy", "tags": "1001111100110100100000001010110110011001000101000001100100111100111110012212212222211111122211212111212122211212122211221122112121112212122211111111111111111111111111", "positions_angstrom": [[5.931, 4.491, 9.473], [6.033, 1.217, 6.204], [3.886, 8.082, 8.52], [4.022, 4.084, 11.894], [0.897, 1.214, 11.861], [9.486, 7.475, 10.058], [10.133, 10.004, 10.336], [6.717, 3.264, 8.684], [4.447, 2.524, 7.931], [1.002, 2.716, 5.167], [2.762, 3.08, 12.085], [7.432, 1.454, 10.303], [8.086, 0.843, 7.89], [1.538, 7.601, 9.67], [3.244, 1.565, 8.46], [6.092, 9.52, 7.736], [0.618, 6.249, 11.794], [9.304, 9.105, 7.939], [6.905, 5.936, 5.933], [1.547, 9.244, 5.771], [5.449, 5.414, 8.183], [9.769, 4.477, 8.4], [0.288, 3.91, 7.3], [2.596, 6.413, 5.894], [5.67, 10.302, 16.333], [10.462, 9.365, 5.492], [7.61, 9.234, 10.123], [6.982, 0.121, 6.906], [3.853, 5.646, 12.203], [4.658, 3.898, 10.388], [2.14, 1.703, 5.782], [6.826, 5.249, 10.564], [9.432, 5.992, 15.288], [4.805, 9.402, 8.707], [7.857, 9.764, 5.838], [9.186, 3.087, 9.028], [9.089, 7.124, 16.409], [8.753, 5.523, 7.71], [1.642, 5.239, 5.296], [2.41, 1.614, 11.465], [5.622, 3.816, 6.031], [9.032, 7.354, 5.875], [8.516, 5.862, 6.146], [7.445, 1.452, 11.9], [4.952, 2.414, 6.38], [10.237, 0.048, 11.866], [9.152, 8.893, 6.304], [4.192, 6.049, 5.874], [2.104, 0.169, 5.23], [2.278, 7.878, 5.189], [9.487, 4.816, 5.285], [2.603, 1.835, 9.882], [0.007, 9.509, 13.043], [5.515, 5.344, 6.547], [2.284, 7.912, 8.271], [5.046, 9.614, 10.302], [2.138, 6.531, 7.449], [2.01, 1.713, 7.418], [9.074, 8.982, 9.574], [1.154, 6.438, 13.292], [0.342, 6.652, 10.256], [7.87, 2.15, 8.929], [3.814, 0.082, 8.298], [1.738, 9.137, 7.375], [0.152, 5.234, 9.512], [8.801, 0.697, 12.348], [1.132, 10.213, 16.105], [3.474, 1.363, 14.587], [4.801, 10.058, 11.83], [0.465, 4.179, 5.71], [3.65, 2.209, 5.432], [3.447, 0.461, 11.923], [7.34, 10.066, 23.766], [2.092, 3.055, 23.784], [7.269, 8.279, 19.704], [2.092, 10.06, 23.772], [4.536, 6.552, 23.833], [2.28, 8.324, 19.52], [5.965, 3.056, 22.292], [9.78, 3.059, 23.83], [7.34, 3.063, 23.76], [0.72, 10.061, 22.3], [9.781, 6.562, 23.824], [8.797, 10.14, 16.427], [8.554, 9.825, 19.494], [0.714, 8.138, 18.153], [7.626, 2.968, 12.482], [7.295, 0.94, 16.384], [7.399, 4.966, 19.645], [2.092, 6.562, 23.782], [4.536, 3.05, 23.828], [0.722, 3.062, 22.309], [5.062, 3.116, 18.019], [1.076, 3.083, 20.221], [10.105, 4.81, 22.014], [4.898, 9.965, 18.189], [2.128, 8.308, 21.82], [0.888, 6.458, 20.142], [6.11, 10.061, 20.154], [5.68, 2.681, 16.15], [7.377, 8.31, 21.815], [2.375, 4.74, 19.741], [10.103, 8.312, 22.008], [3.643, 4.371, 17.299], [2.131, 4.813, 21.827], [8.635, 8.311, 23.397], [3.384, 1.303, 23.405], [7.588, 1.145, 19.783], [0.978, 10.097, 20.125], [7.378, 4.818, 21.811], [2.38, 1.372, 19.696], [4.535, 10.053, 23.83], [6.088, 8.261, 18.132], [9.781, 10.061, 23.823], [8.631, 1.31, 23.394], [7.375, 1.311, 21.808], [10.443, 5.118, 16.242], [6.351, 1.321, 18.247], [10.104, 1.314, 22.01], [4.848, 1.304, 22.009], [3.482, 8.562, 17.834], [1.388, 2.944, 16.026], [4.854, 4.807, 22.017], [3.384, 8.302, 23.406], [6.563, 3.091, 20.101], [2.081, 4.851, 16.002], [8.632, 4.81, 23.397], [10.212, 6.366, 18.263], [5.966, 10.056, 22.298], [1.131, 1.516, 18.082], [3.454, 10.119, 19.784], [9.164, 1.759, 18.792], [2.128, 1.315, 21.82], [4.852, 8.304, 22.015], [6.121, 4.868, 18.126], [7.342, 6.562, 23.776], [8.61, 6.821, 19.368], [0.722, 6.561, 22.305], [5.971, 6.557, 22.303], [3.387, 4.804, 23.41], [10.241, 3.108, 17.662], [9.132, 4.507, 18.651], [3.378, 6.486, 19.398], [6.217, 6.534, 20.263], [5.118, 3.585, 13.068], [7.224, 1.441, 14.458], [3.445, 6.396, 15.635], [10.182, 9.058, 15.048], [10.269, 10.236, 18.194], [5.919, 6.459, 14.036], [1.606, 5.088, 14.052], [8.889, 2.568, 16.32], [5.96, 0.737, 12.332], [8.5, 5.015, 14.397], [4.77, 8.845, 12.856], [5.292, 1.991, 14.287], [4.627, 6.602, 17.528], [3.683, 1.27, 17.759], [10.314, 6.91, 14.211], [2.363, 1.218, 16.215], [3.651, 3.081, 19.664], [4.124, 7.084, 13.665], [1.237, 4.859, 18.085], [9.194, 2.803, 14.153], [2.221, 7.63, 13.442], [6.89, 5.106, 12.711]]}, "structure_after_r2SCAN": {"cell_angstrom": [10.5, 10.5, 29.0], "elements": "Si O O Si O O O O O O O O O O Si O O O O Si O Si O Si O O O Si O O Si O Si Si O O O O O Si O O Si Si Si Si Si O O O O O O Si Si O O O Si Si Si Si O O O O O O Si Si O O O O Hf O O Hf Hf O O Hf O O O O O Hf Hf O O Hf Hf O O Hf O O O O O Hf O O O Hf Hf Hf O O Hf O O O Hf O O O O O O O O Hf O Hf Hf Hf Hf O O O O O O O O Hf Hf Hf Hf O O O O O O Dy Dy O O O O O O Sn Dy O O Sn O Sn O Sn O Dy", "tags": "1001111100110100100000001010110110011001000101000001100100111100111110012212212222211111122211212111212122211212122211221122112121112212122211111111111111111111111111", "positions_angstrom": [[6.089, 4.431, 9.333], [6.033, 1.217, 6.204], [3.886, 8.082, 8.52], [4.451, 3.871, 11.844], [1.407, 1.054, 11.993], [9.523, 7.64, 10.133], [10.719, 9.998, 10.107], [6.829, 3.341, 8.335], [4.447, 2.524, 7.931], [1.002, 2.716, 5.167], [3.224, 2.875, 12.147], [7.284, 1.723, 10.126], [8.086, 0.843, 7.89], [1.554, 7.622, 9.67], [3.244, 1.565, 8.46], [6.092, 9.52, 7.736], [0.799, 6.147, 11.687], [9.304, 9.105, 7.939], [6.905, 5.936, 5.933], [1.547, 9.244, 5.771], [5.449, 5.414, 8.183], [9.769, 4.477, 8.4], [0.288, 3.91, 7.3], [2.596, 6.413, 5.894], [6.459, 9.549, 15.922], [10.462, 9.365, 5.492], [8.23, 9.985, 10.606], [6.982, 0.121, 6.906], [4.316, 5.446, 12.083], [4.951, 3.711, 10.306], [2.14, 1.703, 5.782], [7.114, 5.076, 10.397], [9.907, 5.157, 15.107], [4.805, 9.402, 8.707], [7.857, 9.764, 5.838], [9.232, 3.08, 9.035], [9.384, 5.975, 16.41], [8.753, 5.523, 7.71], [1.642, 5.239, 5.296], [2.832, 1.5, 11.43], [5.622, 3.816, 6.031], [9.032, 7.354, 5.875], [8.516, 5.862, 6.146], [7.85, 0.783, 11.37], [4.952, 2.414, 6.38], [10.823, -0.082, 11.648], [9.152, 8.893, 6.304], [4.192, 6.049, 5.874], [2.104, 0.169, 5.23], [2.278, 7.878, 5.189], [9.487, 4.816, 5.285], [2.658, 1.902, 9.884], [0.414, 9.293, 12.727], [5.515, 5.344, 6.547], [2.284, 7.912, 8.271], [5.407, 9.34, 10.208], [2.138, 6.531, 7.449], [2.01, 1.713, 7.418], [9.313, 9.207, 9.62], [1.508, 5.996, 13.124], [0.342, 6.711, 10.241], [7.896, 2.226, 8.762], [3.814, 0.082, 8.298], [1.738, 9.137, 7.375], [0.074, 5.303, 9.515], [9.499, 0.856, 12.091], [1.928, 9.606, 15.654], [4.337, 0.646, 14.213], [5.112, 9.758, 11.723], [0.465, 4.179, 5.71], [3.65, 2.209, 5.432], [3.864, 0.28, 11.591], [8.126, 9.392, 23.252], [2.878, 2.381, 23.269], [8.082, 7.584, 19.22], [2.878, 9.386, 23.257], [5.322, 5.878, 23.318], [2.999, 7.622, 19.026], [6.751, 2.381, 21.777], [10.566, 2.385, 23.315], [8.126, 2.388, 23.245], [1.506, 9.386, 21.785], [10.567, 5.888, 23.309], [9.544, 9.271, 15.966], [9.353, 9.177, 19.021], [1.391, 7.425, 17.624], [7.843, 2.423, 12.4], [8.071, 0.087, 16.045], [8.158, 4.297, 19.175], [2.878, 5.888, 23.267], [5.322, 2.376, 23.313], [1.508, 2.387, 21.794], [5.838, 2.474, 17.686], [1.814, 2.415, 19.666], [10.891, 4.136, 21.5], [5.639, 9.251, 17.784], [2.914, 7.634, 21.305], [1.682, 5.808, 19.656], [6.917, 9.379, 19.657], [6.406, 2.135, 15.739], [8.163, 7.635, 21.3], [3.194, 4.032, 19.204], [10.889, 7.637, 21.494], [4.336, 3.771, 17.068], [2.917, 4.138, 21.312], [9.421, 7.636, 22.882], [4.17, 0.628, 22.89], [8.334, 0.451, 19.274], [1.737, 9.442, 19.588], [8.164, 4.144, 21.296], [3.133, 0.675, 19.215], [5.321, 9.378, 23.316], [6.856, 7.588, 17.686], [10.567, 9.386, 23.308], [9.417, 0.636, 22.879], [8.161, 0.637, 21.294], [11.089, 4.252, 15.772], [7.019, 0.599, 17.806], [10.89, 0.639, 21.495], [5.634, 0.629, 21.494], [4.222, 7.882, 17.378], [2.292, 2.322, 15.532], [5.64, 4.132, 21.502], [4.17, 7.628, 22.891], [7.304, 2.404, 19.564], [2.772, 4.237, 15.62], [9.418, 4.136, 22.882], [10.911, 5.662, 17.942], [6.752, 9.382, 21.783], [1.85, 0.889, 17.581], [4.219, 9.425, 19.346], [9.672, 1.015, 17.846], [2.914, 0.641, 21.306], [5.638, 7.63, 21.5], [6.889, 4.189, 17.656], [8.128, 5.887, 23.261], [9.431, 6.068, 19.202], [1.508, 5.887, 21.79], [6.757, 5.882, 21.788], [4.173, 4.129, 22.896], [11.021, 2.463, 17.104], [9.867, 3.741, 18.184], [4.135, 5.835, 18.974], [6.951, 5.874, 19.732], [5.564, 3.364, 12.988], [7.904, 0.764, 14.204], [4.084, 5.791, 15.331], [11.044, 8.455, 14.569], [11.045, 9.544, 17.666], [6.449, 6.287, 13.755], [2.137, 4.654, 13.703], [9.914, 1.766, 15.454], [6.417, 0.267, 12.189], [9.02, 4.157, 14.109], [4.913, 8.561, 12.739], [6.015, 1.586, 13.883], [5.415, 5.919, 17.157], [4.435, 0.6, 17.34], [10.652, 6.286, 14.122], [3.176, 0.574, 15.783], [4.429, 2.363, 19.274], [4.544, 6.77, 13.57], [1.937, 4.191, 17.611], [9.214, 2.109, 13.736], [2.497, 7.237, 13.458], [7.29, 4.828, 12.507]]}, "notes_on_the_results": {"known_limit": "Where our DFT code holds a lanthanide's 4f shell in the core, it uses pslibrary's PAW files with an added f projector. That projector was set by agreement with VASP, so a repeat in VASP isn't wholly independent. "}, "run_times": ["melt and quench of 2 cells with the learned potential PET-MAD, 64 runs (166 atoms): 2,540 to 7,335 s each on 4 vCPUs (AMD EPYC, Intel Xeon).", "r²SCAN relaxation in our DFT code, 127 runs (166 atoms): 110 to 2,167 s each on 16 vCPUs (AMD EPYC, Intel Xeon).", "HSE06 single point in our DFT code, 3 runs (166 atoms): 571 to 743 s each on 16 vCPUs (AMD EPYC)."]}